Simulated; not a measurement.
{"formula": "PdSeO3", "space_group": "P2_1/m", "property": "point defect", "of": {"defect": "O vacancy", "site": ["O", "4f", 0.2966, 0.5395, 0.2901]}, "method": {"name": "HSE06 supercell at one k-point, with the atoms held where r²SCAN+rVV10 left them after a search in PBEsol, and corrected for its size", "program": "VASP 6.6.1, with our DFT code for the band gap and the permittivities, and pydefect 0.10.1 for the correction", "known_error": "Seven anion vacancies' levels were 0.5 eV from measured ones on average."}, "notes": ["Charges from +2 to −2 were calculated, in a supercell of 60 atoms whose images lie 9.9 Å apart. There, at one mean-value k-point, away from Γ, VASP relaxed twelve defect structures with PBEsol, and then, with r²SCAN+rVV10, the best at each charge that the defect held. A relaxation stops, often at its first step in the second functional, once it is predicted to gain under 4 meV more in the first or 8 meV in the second, and that gain is counted. One that runs out of steps may have up to 50 meV left. The size correction (after Kumagai and Oba) uses a static permittivity of 5.1 to 7.5 by axis. Of two sites it is on the one that is lowest at a charge of +2, by 0.61 eV in PBEsol. Its other charges were started only there, and on another site its levels may differ.", "In such a compound of Pd, HSE06's gap may be too wide as well as too narrow, and the levels' depths err with it.", "The remaining notes are on the crystal's structure and ground state.", "In our tests on compounds of Rh, Ir, Pd, Pt or Au with oxygen or a halogen, the gap in r²SCAN+rVV10 was typically 30 to 50% narrower than HSE06's, which may itself be too wide."], "caution": "Some of these results are doubtful; see the notes after them.", "values": {"host_band_gap_eV": 2.84, "stable_charges": [0, -1], "transition_levels": [{"charges": "0/-1", "above_valence_band_eV": 2.69, "below_conduction_band_eV": 0.15}]}, "structure": {"cell": {"a": 3.87, "b": 6.385, "c": 6.112, "beta": 96.4}, "sites": [["Pd", "2a", 0, 0, 0], ["Se", "2e", 0.4376, 0.25, 0.6696], ["O", "2e", 0.2926, 0.25, 0.9411], ["O", "4f", 0.2966, 0.5395, 0.2901]], "relaxed_in": "r²SCAN+rVV10", "starting_structure": "a measured one from the Crystallography Open Database"}, "ground_state": {"method": "r²SCAN+rVV10", "program": "our DFT code", "energy_above_hull_meV_per_atom": 5, "magnetic_order": "none"}, "notes_on_the_results": {"notes": ["VASP then ran HSE06 on two of the defect's structures and on the perfect cell, with the atoms held. Those are the states that were stable in r²SCAN or might become so, and the hybrid hasn't tested any other charge. The valence-band top is the perfect cell's highest level, moved by r²SCAN's step from its k-point to the true top, and the gap of 2.8 eV is HSE06's by our DFT code.", "As the Fermi level rises through the gap, the defect's charge goes from 0 to −1. (0/−1) lies 2.69 eV above the valence-band top and 0.15 eV below the conduction-band bottom. No positive state was found to be stable in the gap.", "Counting from the valence-band top, the study from r²SCAN+rVV10's energies, in the same gap, has (0/−1) at 2.36 eV.", "At a charge of 0, its nearest Se (at first 1.69 Å away) moves about 0.5 Å inwards, and its nearest Pd (at first 2.02 Å away) moves about 0.1 Å inwards. At a charge of −1, with one unpaired electron and 49% of the atoms' spin on one Pd, its nearest Se (at first 1.69 Å away) moves about 0.55 Å inwards, and its nearest Pd (at first 2.02 Å away) moves about 0.1 Å inwards.", "At a charge of −1, HSE06 leaves a force of 1.1 eV/Å, net of any in the perfect cell, on an atom, so that state might gain up to some tenths of an eV by relaxing."]}, "run_times": {"this_property": ["Our DFT code, r²SCAN single point, 2 runs (10 atoms): 4 s (60 k-points) and 9 s (240 k-points) on 4 vCPUs (Intel Xeon 6975P-C).", "Our DFT code, r²SCAN single point with band energies, 4 runs (10 atoms): from 6 s (60 k-points, bands at 29 k-points) to 31 s (60 k-points, bands at 144 k-points) on 4 vCPUs (Intel Xeon), summing to 61 s.", "Our DFT code, HSE06 single point with band energies (10 atoms, 112 k-points, bands at 3 k-points): 76 s on 16 vCPUs (AMD EPYC).", "Our DFT code, r²SCAN DFPT Γ-point phonons, permittivity and Born charges with their ground state (10 atoms, 108 k-points, further k-points of its own for the field's response): 64 s on 4 vCPUs (AMD EPYC 9R45).", "pydefect, finite-size charge corrections, 12 runs: 2 to 3 s each on 4 vCPUs, summing to 30 s.", "Its runs, timed or not, include those on the perfect crystal, and the semilocal search for the defect's structures."]}}